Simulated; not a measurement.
{"formula": "Li2RaSiS4", "space_group": "I-42m", "property": "relaxed structure and formation energy", "method": {"name": "r²SCAN", "program": "dft", "known_error": "On compounds other than oxides and halides in our tests, it missed measured formation enthalpies by 0.06 eV per atom and volumes by 1.6% on average."}, "notes": ["A learned potential took the relaxation's first steps, and DFT finished it. No distortion of lower symmetry was looked for, except any that an order of spins or orbitals brings, so the crystal may be unstable against one.", "The values with spin–orbit coupling rest on a further run, with no atom moved. All the others leave it out.", "The hull is built from a list of measured and predicted phases of these elements, in the same method. Most of those were relaxed by a learned potential and then loosely by DFT, which in a few left the potential's cell as it was.", "The formation energy is relative to bcc Li, bcc Ra, diamond Si and orthorhombic S₈.", "Our list of phases has no other structure of this formula, so none was compared.", "Nearly all the compounds of Ra from which the hull is built are copies of like elements' compounds, so a missing competing phase is likelier than usual.", "Radium has no stable isotope, so this crystal is radioactive.", "The gap in r²SCAN is typically 20 to 30% too narrow, by our tests."], "structure": {"cell": {"a": 6.659, "c": 8.287}, "sites": [["Li", "4d", 0, 0.5, 0.25], ["Ra", "2a", 0, 0, 0], ["Si", "2b", 0, 0, 0.5], ["S", "8i", 0.184, 0.184, 0.3493]], "relaxed_in": "r²SCAN", "before_relaxation": {"source": "a guess, made by putting other elements into another crystal's structure, with its cell estimated from like compounds, by learned potentials and a fit to DFT's volumes", "space_group": "I-42m", "cell": {"a": 6.685, "c": 8.333}, "sites": [["Li", "4d", 0, 0.5, 0.25], ["Ra", "2a", 0, 0, 0], ["Si", "2b", 0, 0, 0.5], ["S", "8i", 0.1821, 0.1821, 0.3492]]}}, "values": {"formation_energy_eV_per_atom": -1.555, "energy_above_hull_meV_per_atom": 8, "cohesive_energy_eV_per_atom": 4.19, "band_gap_eV": 3.25, "gap_is_direct": true, "least_direct_gap_eV": 3.25, "density_g_per_cm3": 3.58, "volume_Å3_per_atom": 22.97, "magnetic_order": "none", "formation_energy_with_spin_orbit_eV_per_atom": -1.554, "band_gap_with_spin_orbit_eV": 3.25, "least_direct_gap_with_spin_orbit_eV": 3.25, "dimensions_of_bonding": 3, "is_polar": false, "nearest_neighbours_Å": {"Si–S": 2.14, "Li–S": 2.57, "Ra–S": 3.23}, "neighbours": {"Li": "4 S at 2.57 Å [LiS₄, with angles of 96 and 143°]", "Ra": "8 S (4 at 3.23 and 4 at 3.37 Å) [RaS₈ triangular dodecahedron]", "Si": "4 S at 2.14 Å [SiS₄ tetrahedron]", "S": "1 Si at 2.14 Å, 2 Li at 2.57 Å and 2 Ra at 3.23 and 3.37 Å"}, "shortest_distances_of_other_pairs_Å": {"Li–Ra": 3.92, "Li–Si": 3.92}, "lowest_mixture_of_other_formulas": [{"formula": "Li4SiS4", "space_group": "P-42_1c", "share_of_atoms": 0.562, "formation_energy_eV_per_atom": -1.344, "structure_is_by_analogy": true}, {"formula": "Ra2SiS4", "space_group": "Pnma", "share_of_atoms": 0.438, "formation_energy_eV_per_atom": -1.843, "structure_is_by_analogy": true}], "energy_above_that_mixture_meV_per_atom": 8}, "notes_on_the_results": {"notes": ["Through its 4 S, Li shares edges with 4 Ra, and corners with 4 Li (Li–S–Li 133°) and 4 Si. Through its 8 S, Ra shares edges with 8 Li and 2 Si, and corners with 8 Ra and 4 Si. Through its 4 S, Si shares edges with 2 Ra, and corners with 8 Li and 4 Ra.", "The relaxed crystal is itself among the listed phases, one built by analogy with a form of Li₂BaSiS₄.", "No moments survive from a start with parallel spins.", "The band gap is direct, at the zone-boundary point k = (0, 0, 1). Here k is in the reciprocal axes of the conventional cell."]}, "run_times": {"relaxation_and_ground_state": ["The learned potential PET-MAD, first guess at the structure, which DFT may not use (8 atoms): 15 s on 4 vCPUs (Intel Xeon).", "r²SCAN single point, 3 runs (8 atoms): from 4 s (45 k-points) to 18 s (75 k-points, spin-polarised) on 4 vCPUs (Intel Xeon), summing to 34 s.", "r²SCAN relaxation (8 atoms, 75 k-points, 6 steps): 40 s on 4 vCPUs (Intel Xeon).", "r²SCAN single point with band energies, 2 runs (8 atoms, 75 k-points): 9 s (bands at 10 k-points) and 20 s (bands at 59 k-points) on 4 vCPUs (Intel Xeon).", "r²SCAN+SOC single point with band energies (8 atoms, 45 k-points, bands at 7 k-points): 21 s on 4 vCPUs (Intel Xeon).", "Together these used 9.3 vCPU-minutes."]}}